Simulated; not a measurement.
{"step": "SiCl2F* → SiCl2* + F*", "face": "tetragonal WSi₂(112)", "about": "Part of a network of reactions for the thermal atomic layer deposition of WSi2 on itself. The slab was cut from the crystal at rev-vdW-DF2's lattice (a = 3.226, c = 7.858 Å), and is 8.4 Å thick, with its lowest 57% of atoms held and Si outermost. In rev-vdW-DF2 it had the lowest surface energy of 19 endings of 9 low-index faces that aren't polar, each in its smallest cell, at chemical potentials midway between those of the film's equilibria with its two neighbouring solids. In rev-vdW-DF2's tests of this slab with Cl, CO and an adatom, a finer k-mesh than the energies' moved an energy of adsorption by up to 0.005 eV (0.3%), a wider cell (where the site was the same) by 0.04 eV (2.4%), and more held layers by 0.09 eV (5.5%), where the percentages are of those energies' mean size. Its outer atoms shift off their symmetric places, in patterns that lie within 0.02 eV a cell of one another. The film is taken to be this form of the crystal, though it may grow in another, or be amorphous.", "method": "Plane-wave PAW DFT in our DFT code. rev-vdW-DF2 made the structures and vibrations, from starts that learned potentials proposed, and r²SCAN+rVV10, optB88-vdW and RPBE are single points on those structures. optB88-vdW is close kin to rev-vdW-DF2, so their agreement shows little, and RPBE has no dispersion, so it binds large fragments too weakly. A star marks what is adsorbed. Each fragment is alone in its cell on a clean face, where a film that grows is crowded and rough. Energies are electronic, with no zero-point energy unless they say so. The slab is W24Si60, with its lowest 48 atoms held, in a cell of 1.24 nm² by 25 Å, with a dipole correction. Its k-mesh is 2×2 shifted for structures and 3×3 for energies, which are extrapolated from a Gaussian smearing of 0.2 eV. Each energy had a search for lower electronic states. rev-vdW-DF2's also tested for a magnet, and the other methods have spin only where it found one. Wavenumbers are with the slab held still, so by the reduced mass the stretch of a bond to one of its atoms is too low, by up to about half where that atom is much the lighter. Reactants and products are each at their lowest found, and apart, from runs that aren't among those timed here. Atoms count as bonded within 1.22 times the sum of their covalent radii plus 0.1 Å, and hollows of different stacking aren't told apart.", "search": "The learned potential PET-MAD began 18 scans and 40 guesses with the bonds half made, and refined the lowest, which it also tried at 24 other places. Another learned potential climbed from 32 copies of the lowest tops. DFT tried 2 of the lowest paths, and a lower one may exist. Moves between sites and conformers are taken to be faster than the step. One calculator jumped between all these structures, which is the likely cause of any warning on its trajectory's energy.", "known_errors": ["Against 15 barriers of small molecules on Ru, Rh, Ir and NiAl, derived from measurements (three are those of functionals that match molecular beams, one of them RPBE), the mean absolute error was 0.41 eV (46% of the mean size) in rev-vdW-DF2, 0.50 (55%) in r²SCAN+rVV10, 0.35 (39%) in optB88-vdW and 0.16 (18%) in RPBE. On average rev-vdW-DF2 put the 7 from the gas 0.56 eV (77%) too low, the 5 splittings on the surface 0.29 eV (31%) too low and the 3 recombinations 0.28 eV (22%) too high. In rev-vdW-DF2, 29 differences between them of over 0.2 eV (0.87 on average) were 58% off, and 86% had the right sign. So rev-vdW-DF2 missed our pass mark (0.2 eV and 25%, with differences under 50% off and 85% right in sign). RPBE met it. Trends between faces are barely tested. No measured case had a halogen, a precursor or a large ligand, or was on Mo or a silicide.", "A random 162 steps were searched again on PET-MAD alone, about three times as hard and from another seed. In rev-vdW-DF2 its top was over 0.1 eV lower (about 14% of a typical barrier) in 24, and that much higher in 11. Only 10 of the lower ones were converged saddles that lead to the products, and those were at most 0.5 eV lower.", "As a test of the program alone, VASP made r²SCAN+rVV10 single points on the same structures for 1099 steps of smaller fragments without spin. Its barriers differed from our DFT code's by a mean 0.004 eV (0.6% of their mean size), and by at most 0.03."], "outcome": "The top is a saddle that was converged on DFT's forces, with a negative curvature along its mode. DFT relaxations from its two sides gave the structures before and after it. Those could stop at 0.05 eV/Å, so either may be a shelf and no true minimum.", "top_above_the_reactants_eV": {"rev-vdW-DF2": 0.83, "r²SCAN+rVV10": 0.96, "optB88-vdW": 0.88, "RPBE": 1.01, "range": "0.18 eV, 20% of their mean size (0.13 eV without RPBE)"}, "reaction_energy_eV": {"rev-vdW-DF2": -0.28, "r²SCAN+rVV10": -0.34, "optB88-vdW": -0.21, "RPBE": -0.07, "range": "0.27 eV, 120% of their mean size (0.13 eV without RPBE)", "signs": "agree"}, "rates": {"about": "By transition-state theory, at kT/h over the highest in free energy of the top and the two sides, with no tunnelling, diffusion or count of equivalent paths. Where two fragments meet, a constant is per site, and is to be multiplied by both coverages. The adsorbate's atoms vibrate harmonically on a rigid slab, with imaginary modes and those under 50 cm⁻¹ raised to that, which understates the entropy of what is loosely bound.", "°C": [200, 300, 400], "forward": {"rev-vdW-DF2_zero_point_change_to_the_top_eV": -0.03, "rev-vdW-DF2_prefactor_over_the_top_at_300_°C_per_s": "1.5e+12", "log10_rate_constant_per_s": {"rev-vdW-DF2": [3.7, 5.2, 6.2], "r²SCAN+rVV10": [2.3, 4.0, 5.3], "optB88-vdW": [3.1, 4.7, 5.8], "RPBE": [1.7, 3.6, 4.9], "range": [2.0, 1.6, 1.3], "range_without_RPBE": [1.4, 1.2, 0.9]}}, "backward": {"rev-vdW-DF2_zero_point_change_to_the_top_eV": -0.02, "rev-vdW-DF2_prefactor_over_the_top_at_300_°C_per_s": "2.5e+12", "log10_rate_constant_per_s": {"rev-vdW-DF2": [0.8, 2.8, 4.3], "r²SCAN+rVV10": [-1.3, 1.1, 2.8], "optB88-vdW": [1.0, 3.0, 4.4], "RPBE": [1.0, 3.0, 4.4], "range": [2.3, 1.9, 1.6], "range_without_RPBE": [2.3, 1.9, 1.6]}}}, "in_rev-vdW-DF2": {"apart": {"SiCl2F*": "Si to 1 Si", "SiCl2*": "Si to 1 Si and 1 W", "F*": "F to 1 Si"}, "along_the_path": {"before": {"eV_against_the_top_on_the_structures_mesh": -0.84, "parting_F1–Si2_Å": 1.6, "bonded": "Si to 1 Si"}, "top": {"eV_against_the_top_on_the_structures_mesh": 0.0, "parting_F1–Si2_Å": 1.81, "bonded": "F to 1 Si; Si to 2 Si"}, "after": {"eV_against_the_top_on_the_structures_mesh": -0.88, "parting_F1–Si2_Å": 3.46, "bonded": "F to 1 Si; Si to 2 Si"}}, "at_the_top": {"bonds_to_the_slab_Å": {"F1–Si(s)": [2.01], "Si2–Si(s)": [2.4, 2.67]}, "own_bonds_Å": {"F1–Si2": 1.81, "Si2–Cl3": 2.07, "Si2–Cl4": 2.09}, "bader_charge_e": -0.53, "bader_charges_e": {"F1": -0.89, "Si2": 1.81, "Cl3": -0.72, "Cl4": -0.73}, "work_function_eV": {"clean": 4.63, "with_it": 4.96}, "largest_move_of_a_slab_atom_Å": 0.4, "wavenumbers_cm-1": "81i 32 69 95 113 152 186 239 282 399 468 532", "structure_Å": "F1 0.00 0.00 1.75; Si2 1.27 -1.29 1.78; Cl3 0.26 -2.56 3.06; Cl4 2.59 -0.08 2.86; Si(s) -0.64 0.69 -0.03; Si(s) 0.12 -1.98 -0.53; Si(s) 2.58 -2.50 0.17"}}, "run_times": ["a search for a fragment's poses with the learned potential PET-MAD (88 atoms): 416 s on 16 vCPUs (AMD EPYC).", "a search for a step's saddles with the learned potential PET-MAD (88 atoms): 1,554 s on 16 vCPUs (AMD EPYC).", "rev-vdW-DF2 search for a saddle and its ends in our DFT code, with the learned potential PET-MAD choosing the steps, 2 runs (88 atoms): 375 to 483 s each on 16 vCPUs (AMD EPYC).", "rev-vdW-DF2 relaxation of a slab in our DFT code (84 atoms): 26 s on 16 vCPUs (AMD EPYC).", "rev-vdW-DF2 single point on a slab in our DFT code, with a search for lower electronic states, 3 runs (84 to 88 atoms): 16 to 237 s each on 16 vCPUs (AMD EPYC).", "r²SCAN+rVV10 single point on a slab in our DFT code, with a search for lower electronic states, 2 runs (84 to 88 atoms): 82 to 158 s each on 16 vCPUs (AMD EPYC).", "optB88-vdW single point on a slab in our DFT code, with a search for lower electronic states, 2 runs (84 to 88 atoms): 29 to 62 s each on 16 vCPUs (AMD EPYC).", "RPBE single point on a slab in our DFT code, with a search for lower electronic states, 2 runs (84 to 88 atoms): 19 to 29 s each on 16 vCPUs (AMD EPYC).", "searches for saddles and their ends with a learned potential, and not DFT (88 atoms): 26 s on one shared H100.", "rev-vdW-DF2 force constants of an adsorbate by finite differences in our DFT code (88 atoms): 358 s on 16 vCPUs (AMD EPYC)."]}